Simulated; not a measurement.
{"formula": "Ba4CuZn2Si20", "space_group": "Ama2", "property": "electric field gradients and quadrupole couplings", "method": {"name": "r²SCAN", "program": "dft", "known_error": "In our tests on 74 crystals, 83 quadrupole couplings of various elements lay typically 10% from the measured ones, and within 25% four times in five, though small ones can be far off."}, "notes": ["The gradients are for atoms at rest. Vzz is the tensor's principal value of largest size. A coupling is the size of eQVzz/h, for the isotope's tabulated quadrupole moment Q (Stone, IAEA, INDC(NDS)-0833, 2021). A site's number counts its element's sites in the structure's order."], "values": {"sites": {"Ba1": {"Vzz_1e21_V_per_m2": -6.32, "asymmetry": 0.03, "isotope": "137Ba", "quadrupole_coupling_size_MHz": 36.1, "highest_NQR_line_MHz": 18.0}, "Ba2": {"Vzz_1e21_V_per_m2": -5.62, "asymmetry": 0.24, "isotope": "137Ba", "quadrupole_coupling_size_MHz": 32.1, "highest_NQR_line_MHz": 16.2}, "Ba3": {"Vzz_1e21_V_per_m2": -0.19, "asymmetry": 0.06, "isotope": "137Ba", "quadrupole_coupling_size_MHz": 1.1, "highest_NQR_line_MHz": 0.551}, "Ba4": {"Vzz_1e21_V_per_m2": -5.87, "asymmetry": 0.24, "isotope": "137Ba", "quadrupole_coupling_size_MHz": 33.5, "highest_NQR_line_MHz": 16.9}, "Cu": {"Vzz_1e21_V_per_m2": 0.45, "asymmetry": 0.3, "Vzz_axis": "at 51° to its shortest bond (to Si)", "isotope": "63Cu", "quadrupole_coupling_size_MHz": 2.37, "highest_NQR_line_MHz": 1.2}, "Zn1": {"Vzz_1e21_V_per_m2": 0.27, "asymmetry": 0.11, "isotope": "67Zn", "quadrupole_coupling_size_MHz": 0.81, "highest_NQR_line_MHz": 0.242}, "Zn2": {"Vzz_1e21_V_per_m2": -0.14, "asymmetry": 0.36, "isotope": "67Zn", "quadrupole_coupling_size_MHz": 0.426, "highest_NQR_line_MHz": 0.125}, "Si1": {"Vzz_1e21_V_per_m2": -3.06, "asymmetry": 0.16}, "Si2": {"Vzz_1e21_V_per_m2": -3.75, "asymmetry": 0.27}, "Si3": {"Vzz_1e21_V_per_m2": -3.06, "asymmetry": 0.22}, "Si4": {"Vzz_1e21_V_per_m2": -3.78, "asymmetry": 0.33}, "Si5": {"Vzz_1e21_V_per_m2": -2.98, "asymmetry": 0.24}, "Si6": {"Vzz_1e21_V_per_m2": -3.69, "asymmetry": 0.36}, "Si7": {"Vzz_1e21_V_per_m2": -0.78, "asymmetry": 0.05}, "Si8": {"Vzz_1e21_V_per_m2": -0.74, "asymmetry": 0.49}, "Si9": {"Vzz_1e21_V_per_m2": -0.7, "asymmetry": 0.6}, "Si10": {"Vzz_1e21_V_per_m2": -0.75, "asymmetry": 0.55}, "Si11": {"Vzz_1e21_V_per_m2": -3.08, "asymmetry": 0.29}, "Si12": {"Vzz_1e21_V_per_m2": -3.09, "asymmetry": 0.37}}}, "structure": {"cell": {"a": 10.405, "b": 14.693, "c": 14.694}, "sites": [["Ba", "4a", 0, 0, 0], ["Ba", "4b", 0.25, 0.124, 0.3654], ["Ba", "4b", 0.25, 0.251, 0.7451], ["Ba", "4b", 0.25, 0.3703, 0.1191], ["Cu", "4b", 0.25, 0.1251, 0.1202], ["Zn", "4a", 0, 0, 0.4953], ["Zn", "4b", 0.25, 0.3751, 0.37], ["Si", "4b", 0.25, 0.04, 0.8407], ["Si", "4b", 0.25, 0.1555, 0.9624], ["Si", "4b", 0.25, 0.3451, 0.5351], ["Si", "4b", 0.25, 0.4674, 0.6514], ["Si", "8c", 0.0552, 0.3074, 0.3024], ["Si", "8c", 0.0612, 0.1884, 0.1834], ["Si", "8c", 0.0661, 0.066, 0.7458], ["Si", "8c", 0.066, 0.2504, 0.561], ["Si", "8c", 0.0657, 0.4341, 0.7447], ["Si", "8c", 0.0659, 0.2491, 0.9291], ["Si", "8c", 0.1329, 0.0974, 0.5926], ["Si", "8c", 0.1322, 0.4022, 0.8975]], "relaxed_in": "r²SCAN", "starting_structure": "a guess, made by putting other elements into another crystal's structure, and relaxing or resizing it with learned potentials"}, "ground_state": {"method": "r²SCAN", "program": "dft", "energy_above_hull_meV_per_atom": 0, "magnetic_order": "none"}, "notes_on_the_results": {"notes": ["By Löwdin's projections, Cu's d orbitals hold 9.69 electrons, and dxy + dx²−y² − (dxz + dyz)/2 − dz² is 0.00, with z along the axis of Vzz. These counts move charge from anions to cations, so they compare only between sites with like neighbours, and to about 0.03 electron. A positive imbalance makes Vzz more positive, but uneven p orbitals, which aren't counted, often outweigh it.", "At Ba1, Ba2, Ba3, Ba4, Zn1, Zn2, Si1, Si2, Si3, Si4, Si5, Si6, Si7, Si8, Si9, Si10, Si11 and Si12, a coarser mesh of k-points may change the gradient by up to a quarter, or by 0.04 × 10²¹ V/m² where it is small."]}, "run_times": {"this_property": ["r²SCAN single point with electric field gradients, 2 runs (54 atoms): 40 s (96 k-points) and 48 s (48 k-points) on 16 vCPUs (AMD EPYC).", "r²SCAN single point (54 atoms, 96 k-points): 93 s on 16 vCPUs (AMD EPYC).", "Together these used 48 vCPU-minutes."]}}